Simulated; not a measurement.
{"formula": "Sr3Pd2Al4", "space_group": "C2/m", "property": "orbital make-up of the electronic states", "method": {"name": "r²SCAN, with Löwdin's projections of the states", "program": "our DFT code", "known_error": "In our tests on 61 crystals, our DFT code and VASP agreed within 0.05 eV on a centre and 1 point on a share nine times in ten, but another choice of orbitals often changes a share by 10 to 60% of itself, and typically moves a centre by 0.1 eV, or by 0.3 for an early metal's d and 0.7 for a metal's p."}, "notes": ["Our DFT code projects the states on free atoms' orbitals, made orthogonal by Löwdin's method, and our own script averages over energy, so counts and shares are approximate.", "A shell's centre is the mean energy of the middle 80% of its filled states, over all its element's atoms, and its marks are the means around their 10% and 90% points. Its count includes its share of the bonds, so a formally empty shell has one too.", "Energies are from the Fermi level, and states are counted down to −12 eV, or −17 for Al 3p. A shell may have gaps between its marks, so its centre is a mean and needn't be a level. Weight in a distant band can pull a mark far out, and the centre too.", "Densities of states are of both spins, and are converged to about 5%, except beside narrow peaks and in dips. Those at the Fermi level are averaged over about 0.1 eV, so beside a steep edge they take in its tail.", "The rest of the states lies in shells that aren't named, such as most elements' outer s, or in no orbital, as between the atoms. Most metals' empty p shells aren't projected on, so their neighbours' counts and shares take in part of that weight.", "The empty d shell of Sr is projected on for the shares, and not for the counts.", "The d shell of Sr is wide enough to take in part of the neighbours' states, so its weight at the Fermi level can be too high."], "structure": {"cell": {"a": 11.838, "b": 4.367, "c": 9.384, "beta": 108.6}, "sites": [["Sr", "2a", 0, 0, 0], ["Sr", "4i", 0.4023, 0, 0.3091], ["Pd", "4i", 0.3243, 0, 0.6924], ["Al", "4i", 0.1643, 0, 0.4329], ["Al", "4i", 0.2709, 0, 0.9327]], "relaxed_in": "r²SCAN", "starting_structure": "a calculated one from the Alexandria database"}, "values": {"filled_shells": {"Pd 4d": {"electrons_per_atom": 9.5, "centre_eV": -3.4, "lower_mark_eV": -4.4, "upper_mark_eV": -2.5}, "Al 3p": {"electrons_per_atom": 2.5, "centre_eV": -1.93, "lower_mark_eV": -4.9, "upper_mark_eV": -0.2}}, "states_at_the_fermi_level_per_eV_per_atom": 0.55, "mean_states_per_eV_per_atom_in_ranges_from_the_fermi_level": {"−1.5 to 0 eV": 0.55, "−0.3 to 0 eV": 0.68, "0 to 0.3 eV": 0.5, "0 to 1.5 eV": 0.5}, "shares_at_the_fermi_level_percent": {"Al 3p": 51, "Sr 4d": 31, "Pd 4d": 7, "the rest": 11}, "states_at_the_fermi_level_per_eV_per_atom_of_its_element": {"Sr 4d": 0.52, "Pd 4d": 0.16, "Al 3p": 0.64}}, "ground_state": {"method": "r²SCAN", "program": "our DFT code", "energy_above_hull_meV_per_atom": 76, "magnetic_order": "none"}, "notes_on_the_results": {"notes": ["Within 1.5 eV of the Fermi level the density of states, per eV and atom and averaged over about 0.1 eV, is highest (0.75) at −0.25 eV. Within 1.5 eV of the Fermi level it is lowest (0.37) at the lower end of that range."]}, "run_times": {"this_property": ["Our DFT code, r²SCAN single point with density of states, 2 runs (9 atoms, 324 k-points, 2,048-point k-mesh for the density of states): 36 to 49 s each on 16 vCPUs (AMD EPYC).", "Of these, the runs added for the analysis of the shells (methods run: r²SCAN) used 9.6 vCPU-minutes.", "Of these, the runs added for the analysis of the Fermi level (methods run: r²SCAN) used 13 vCPU-minutes.", "A calculation may also rest on runs that weren't added for it."]}}